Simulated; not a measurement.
{"formula": "FrY(SeO4)2", "space_group": "P-3", "property": "spin–orbit splittings at the band edges", "method": {"name": "r²SCAN with spin–orbit coupling", "program": "dft", "known_error": "In our tests on 11 semiconductors with no atom heavier than tellurium, r²SCAN's split-off energies were typically 5% under the measured ones (in Carrier and Wei, arXiv:cond-mat/0403409), while its gaps are usually too narrow, and its spin splittings have had only one test against measurement (Sakano et al., arXiv:1205.3005)."}, "notes": ["The bands, and so the gap, were made self-consistent with spin–orbit coupling, with no atom moved.", "The crystal has an inversion, which with time reversal keeps every level twofold, so no band's spins are split.", "The remaining notes are on the crystal's structure and ground state.", "Nearly all the compounds of Fr from which the hull is built are copies of like elements' compounds, so a missing competing phase is likelier than usual.", "The gap in r²SCAN is typically 20 to 30% too narrow, by our tests."], "values": {"r²SCAN_gap_without_the_coupling_eV": 4.95, "r²SCAN_gap_with_the_coupling_eV": 4.92, "valence_top_at": "A", "conduction_bottom_at": "Γ", "valence_spin_splitting_meV": 0, "valence_spin_splitting_coefficient_α_eV_Å": 0, "conduction_spin_splitting_meV": 0, "conduction_spin_splitting_coefficient_α_eV_Å": 0}, "structure": {"cell": {"a": 5.474, "c": 9.144}, "sites": [["Fr", "1a", 0, 0, 0], ["Y", "1b", 0, 0, 0.5], ["Se", "2d", "1/3", "2/3", 0.2888], ["O", "2d", "1/3", "2/3", 0.1121], ["O", "6g", 0.0837, 0.3599, 0.3516]], "relaxed_in": "r²SCAN", "starting_structure": "a guess, made by putting other elements into another crystal's structure, with its cell estimated from like compounds, by learned potentials and a fit to DFT's volumes"}, "ground_state": {"method": "r²SCAN", "program": "dft", "energy_above_hull_meV_per_atom": 0, "magnetic_order": "none"}, "notes_on_the_results": {"notes": ["Without the coupling, neither edge is a threefold level that lies clear of the other bands, so no split-off energy is given."]}, "run_times": {"this_property": ["r²SCAN+SOC single point with band energies (12 atoms, 48 k-points, with a search for the band edges over many further k-points): 89 s on 16 vCPUs (Intel Xeon)."]}}